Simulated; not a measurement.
{"formula": "Sr2IrNbO6", "space_group": "Fm-3m", "property": "relaxed structure and formation energy", "method": {"name": "r²SCAN", "program": "dft", "known_error": "On oxides and halides in our tests, it missed measured formation enthalpies by 0.07 eV per atom and volumes by 1% on average. Its competing phases and elements may have used any of our builds. Put on one zero, their energies agreed within 0.13 meV per atom in nine of ten, but about one magnetic run in fifty ended in another state."}, "notes": ["A learned potential took the relaxation's first steps, and DFT finished it. No distortion of lower symmetry was looked for, except any that an order of spins or orbitals brings, so the crystal may be unstable against one.", "The values with spin–orbit coupling rest on a further run, with no atom moved. All the others leave it out.", "The hull is built from a list of measured and predicted phases of these elements, in the same method. Most of those were relaxed by a learned potential and then loosely by DFT, which in a few left the potential's cell as it was.", "In our tests the cohesive energies of 22 transition metals missed by 0.4 eV per atom on average, and a compound carries its elements' errors in proportion.", "The formation energy is relative to fcc Sr (ferromagnetic in r²SCAN, unlike the real metal; the moments lower that metal by about 8 meV per Sr atom), fcc Ir, bcc Nb and O₂ molecules.", "Our list of phases has no other structure of this formula, so none was compared.", "In our tests on compounds of Rh, Ir, Pd, Pt or Au with oxygen or a halogen, the gap in r²SCAN was typically 30 to 50% narrower than HSE06's, which may itself be too wide.", "With spin–orbit coupling a gap in r²SCAN is usually too narrow, so it needn't be nearer the real one than the gap without."], "values": {"formation_energy_eV_per_atom": -2.608, "energy_above_hull_meV_per_atom": 13, "cohesive_energy_eV_per_atom": 6.03, "band_gap_eV": 1.88, "gap_is_direct": false, "least_direct_gap_eV": 1.89, "density_g_per_cm3": 7.28, "volume_Å3_per_atom": 12.69, "magnetic_order": "none", "formation_energy_with_spin_orbit_eV_per_atom": -2.615, "band_gap_with_spin_orbit_eV": 1.7, "least_direct_gap_with_spin_orbit_eV": 1.76, "dimensions_of_bonding": 3, "is_polar": false, "nearest_neighbours_Å": {"Nb–O": 1.97, "Ir–O": 2.02, "Sr–O": 2.82}, "neighbours": {"Sr": "12 O at 2.82 Å [SrO₁₂ cuboctahedron]", "Ir": "6 O at 2.02 Å [IrO₆ octahedron]", "Nb": "6 O at 1.97 Å [NbO₆ octahedron]", "O": "1 Nb at 1.97 Å, 1 Ir at 2.02 Å (Nb–O–Ir 180°) and 4 Sr at 2.82 Å"}, "shortest_distances_of_other_pairs_Å": {"Sr–Ir": 3.45, "Sr–Nb": 3.45, "Sr–Sr": 3.99, "Ir–Nb": 3.99}, "lowest_mixture_of_other_formulas": [{"formula": "Sr5Nb4O15", "space_group": "P-3c1", "share_of_atoms": 0.6, "formation_energy_eV_per_atom": -3.215, "structure_is_from": "the Materials Project"}, {"formula": "SrIrO3", "space_group": "Cmcm", "share_of_atoms": 0.375, "formation_energy_eV_per_atom": -1.845, "structure_is_by_analogy": true}, {"formula": "Ir", "share_of_atoms": 0.025}], "energy_above_that_mixture_meV_per_atom": 13}, "structure": {"cell": {"a": 7.977}, "sites": [["Sr", "8c", 0.25, 0.25, 0.25], ["Ir", "4a", 0, 0, 0], ["Nb", "4b", 0.5, 0.5, 0.5], ["O", "24e", 0.2531, 0, 0]], "relaxed_in": "r²SCAN", "before_relaxation": {"source": "a calculated one from the Open Quantum Materials Database", "space_group": "Fm-3m", "cell": {"a": 8.008}, "sites": [["Sr", "8c", 0.25, 0.25, 0.25], ["Ir", "4a", 0, 0, 0], ["Nb", "4b", 0.5, 0.5, 0.5], ["O", "24e", 0.2517, 0, 0]]}}, "notes_on_the_results": {"notes": ["Through its 12 O, Sr shares faces with 6 Sr, 4 Ir and 4 Nb, and corners with 12 Sr. Through its 6 O, Ir shares faces with 8 Sr, and corners with 6 Nb. Through its 6 O, Nb shares faces with 8 Sr, and corners with 6 Ir.", "No moments survive from a start with parallel spins.", "The band gap is indirect, from X to Γ. The least direct gap lies at X."]}, "run_times": {"relaxation_and_ground_state": ["The learned potential PET-MAD, first guess at the structure, which DFT may not use (10 atoms): 12 s on 4 vCPUs (AMD EPYC).", "r²SCAN single point, 3 runs (10 atoms): from 6 s (4×4×4 k-mesh) to 10 s (7×7×7 k-mesh) on 4 vCPUs, summing to 26 s.", "r²SCAN relaxation (10 atoms, 4×4×4 k-mesh, 5 steps): 11 s on 4 vCPUs (AMD EPYC).", "r²SCAN single point with band energies, 2 runs (10 atoms, 4×4×4 k-mesh): 4 s (bands at 6 k-points) and 10 s (bands at 33 k-points) on 4 vCPUs.", "r²SCAN+SOC single point with band energies (10 atoms, 4×4×4 k-mesh, bands at 8 k-points): 14 s on 4 vCPUs (Intel Xeon).", "r²SCAN+SOC single point with band energies (10 atoms, 4×4×4 k-mesh, with a search for the band edges over many further k-points): 6 s on 16 vCPUs (AMD EPYC).", "Together these used 6.7 vCPU-minutes."]}}